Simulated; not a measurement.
{"material": "amorphous SiO₂/largely crystalline HfO₂ with an oxide layer of 50% Be and 50% Tm", "family": "dipole layers between amorphous silica and largely crystalline hafnia", "design": {"dopant": "Be", "codopant": "Tm", "share": 50}, "added_cations_1e14_per_cm2": {"Be": 3.63, "Tm": 3.63}, "method": "Learned potentials made this structure. NEP89 quenched the two films, and PET-MAD relaxed them, and then, with every mass set to 25 u, melted the middle of the stack at 5000 K, held it at 3200 K for 4.5 ps, cooled it to 1400 K in 9 ps and then to 100 K, and relaxed it. r²SCAN in our DFT code at 500 eV (PAW, Γ point, dipole correction) then relaxed it for up to 12 steps, towards 0.12 eV/Å. Atoms tagged 0 stayed where the potentials put them, and those tagged 2 moved as one body. The undoped stacks' and crystalline oxides' values were calculated beforehand in our DFT code, with the same PAW files. A threshold shift is the vacuum step of a blank, which is the same stack with a layer of HfO₂, less this stack's. The learned potential is poor for open 4f shells, so it melted Lu in place of Tm, and only the DFT relaxation tells the two apart. There Tm is trivalent, with its 4f electrons held in the core, so their levels are left out of the gap.", "check_against_measurements": "This method missed its check: for six elements, differences between mean shifts were 0.32 V off, where 0.25 was allowed and predicting no change gives 0.44. That supports a large change's direction, and not its size. The other quantities are unchecked. No measured shift was compared for Be. No measured shift was compared for Tm.", "limits": "There is no silicon channel, gate metal or fixed charge, and the layer was put at the interface by hand. The potentials have no explicit long-range electrostatics. PET-MAD's energies favour large dipoles more than r²SCAN's do, so it probably exaggerates differences between layers. The slab's free faces can set its gap. The melt's height is fixed by an assumed volume for each oxide, which the added thickness mostly repeats.", "note": "This is one small glass. Its step scatters from glass to glass by 0.6 to 1.2 V, depending on the layer, so only the mean of many is a prediction. A state's shares are as our DFT code divides it among the atoms, and another division would give other shares.", "caution": "Some of these results are doubtful; see the notes after them.", "zero_of_the_shifts": "The blank only adds HfO₂ to HfO₂, which should shift nothing, yet its vacuum step lies 0.26 ± 0.05 V from that of the stack with no layer, for an unknown cause. So the zero of these shifts is unsure by about that much, and those from the blank were mostly more negative than the measured ones. This layer's mean shift is negative from the blank and positive from the stack with no layer, so the calculation doesn't show which way it moves a threshold.", "threshold_shift_of_all_cells_V": {"mean": -0.06, "standard_error": 0.083, "cells": 127, "mean_from_the_stack_with_no_layer": 0.203}, "r2SCAN": {"vacuum_step_hafnia_less_silica_eV": -0.909, "slab_gap_eV": 4.451, "highest_filled_state_shares": {"O": 0.93, "Si": 0.0, "Hf": 0.05, "Be": 0.01, "Tm": 0.01}, "lowest_empty_state_shares": {"O": 0.39, "Si": 0.0, "Hf": 0.61, "Be": 0.0, "Tm": 0.0}, "threshold_shift_V": -0.443, "largest_force_left_eV_per_angstrom": 0.047, "dopants": {"Be": {"effective_coordination_number": 2.97, "oxygen_bond_angstrom": 1.556, "share_of_its_oxygens_on_Si": 0.27, "share_of_its_oxygens_on_Hf": 0.64}, "Tm": {"effective_coordination_number": 4.67, "oxygen_bond_angstrom": 2.157, "share_of_its_oxygens_on_Si": 0.47, "share_of_its_oxygens_on_Hf": 0.4}}, "Si_O_Si_bridges": 42, "oxygens_on_one_Si": 12, "O_O_bonds": 0}, "structure_from_the_learned_potentials": {"cell_angstrom": [10.5, 10.5, 28.0], "elements": "O O O O Si O O Si O Si O Si O O O O O Si Si O O Si Si Si O Si O O O Si O O O Si Si O O O Si O Si O O Si O Si O O Si O O O O O Si O O O O O O Si O Si Si O O O Si O O Si O O Hf O O O O O Hf O Hf Hf O O O Hf Hf O Hf Hf O O Hf Hf O O O O O O O O O Hf O O Hf Hf O O O O O O O Hf O O O Hf Hf Hf O Hf Hf O O O Hf O O O Hf O O O Hf O Hf O Hf O O O O Be O Tm O O Tm O Tm Be O O Be Tm O Be", "tags": "111010101100111010101010011111110101000001110000000000011001110011110001112212122212112122222111111122121221212212112121112111222212211221112122111111111111111111", "positions_angstrom": [[10.496, 6.148, 11.494], [7.641, 8.057, 9.645], [1.17, 2.48, 12.536], [5.884, 2.443, 5.391], [0.241, 2.56, 11.171], [0.564, 1.267, 5.306], [9.517, 1.706, 11.917], [8.22, 1.629, 8.191], [9.022, 5.955, 9.129], [4.005, 5.228, 10.242], [4.979, 0.571, 7.156], [3.121, 4.092, 7.573], [7.784, 10.437, 11.652], [0.688, 9.216, 9.852], [1.857, 7.88, 11.846], [8.508, 2.124, 5.151], [7.412, 6.402, 15.601], [9.2, 8.319, 5.768], [1.583, 8.27, 8.881], [8.0, 7.351, 5.162], [5.579, 1.118, 9.654], [5.835, 0.018, 8.409], [8.663, 9.606, 12.78], [1.862, 1.843, 8.668], [3.276, 1.653, 5.522], [4.427, 7.847, 8.9], [8.369, 1.875, 9.742], [3.219, 4.99, 8.877], [1.388, 6.755, 9.432], [1.471, 6.502, 11.025], [0.325, 4.969, 15.497], [2.807, 5.563, 11.351], [7.012, 6.582, 7.439], [9.296, 5.368, 10.641], [3.934, 6.487, 6.06], [3.104, 8.643, 9.334], [9.583, 1.3, 7.388], [5.411, 6.386, 5.366], [4.66, 1.943, 6.34], [0.157, 7.94, 5.119], [6.974, 6.236, 5.838], [10.212, 9.461, 12.291], [3.185, 1.988, 9.604], [9.779, 3.752, 15.663], [1.915, 0.639, 7.576], [9.534, 1.0, 5.784], [1.792, 3.168, 7.705], [2.84, 7.321, 5.201], [8.152, 7.243, 8.399], [7.395, 0.229, 8.003], [2.162, 9.77, 5.315], [4.149, 7.168, 7.502], [7.429, 4.682, 5.519], [3.195, 5.057, 6.286], [1.643, 8.293, 5.698], [6.986, 2.509, 11.869], [4.86, 6.653, 9.983], [9.048, 9.944, 5.517], [7.467, 2.858, 7.433], [7.958, 5.503, 11.506], [4.862, 3.869, 10.464], [7.995, 1.499, 11.262], [4.41, 3.12, 7.43], [1.981, 0.748, 5.931], [4.58, 2.197, 10.387], [0.726, 1.79, 9.823], [5.504, 9.021, 8.803], [2.146, 10.456, 11.797], [7.337, 3.072, 5.825], [9.196, 7.953, 7.371], [1.437, 8.235, 7.295], [1.094, 9.351, 11.45], [3.929, 3.636, 19.12], [0.326, 8.631, 19.304], [2.131, 0.58, 22.453], [0.379, 6.978, 22.878], [8.776, 4.006, 16.868], [2.135, 9.826, 20.869], [5.37, 3.462, 16.854], [5.632, 9.834, 20.866], [9.13, 0.581, 22.451], [5.632, 7.307, 21.066], [1.178, 6.468, 16.466], [5.631, 0.583, 22.45], [5.329, 6.227, 17.683], [0.004, 2.257, 15.992], [5.631, 2.057, 21.06], [7.497, 10.39, 15.962], [7.382, 8.42, 21.349], [7.382, 4.538, 22.823], [5.631, 5.833, 22.454], [0.383, 3.166, 21.351], [3.883, 4.537, 22.826], [2.776, 5.562, 17.214], [7.227, 7.284, 17.254], [3.902, 2.034, 17.194], [0.368, 5.673, 18.22], [6.132, 9.087, 16.829], [3.917, 1.94, 15.208], [5.691, 3.52, 13.977], [0.382, 4.536, 22.823], [9.132, 7.302, 21.057], [8.114, 0.602, 17.641], [7.385, 6.98, 22.876], [7.354, 8.772, 19.214], [7.382, 3.17, 21.349], [2.132, 7.299, 21.063], [1.712, 7.603, 14.824], [3.88, 8.418, 21.353], [9.2, 9.741, 18.628], [7.382, 9.788, 22.824], [0.38, 9.786, 22.82], [7.418, 3.381, 19.237], [2.132, 2.049, 21.062], [9.21, 3.294, 14.219], [5.076, 1.041, 18.462], [3.879, 6.979, 22.881], [9.104, 4.534, 18.739], [9.133, 2.052, 21.062], [4.304, 6.316, 15.167], [2.019, 2.686, 17.557], [1.958, 4.341, 18.733], [3.881, 3.169, 21.351], [5.82, 4.444, 18.579], [7.645, 5.899, 18.655], [1.977, 9.633, 18.707], [2.131, 5.829, 22.455], [5.631, 4.585, 20.868], [3.881, 1.729, 22.877], [3.883, 9.787, 22.826], [10.246, 1.613, 13.955], [7.38, 1.73, 22.875], [9.129, 9.83, 20.866], [0.438, 0.461, 18.127], [5.547, 9.724, 18.724], [9.132, 4.579, 20.865], [0.381, 1.727, 22.881], [0.276, 3.33, 19.273], [2.21, 9.493, 15.541], [1.281, 0.44, 14.576], [9.131, 5.832, 22.449], [4.521, 1.922, 11.996], [0.382, 8.415, 21.348], [2.134, 4.578, 20.87], [8.818, 0.064, 14.169], [3.853, 8.79, 19.203], [6.425, 1.303, 15.387], [5.486, 2.556, 15.202], [3.627, 9.479, 14.184], [6.077, 5.556, 14.281], [2.954, 0.083, 17.117], [5.308, 6.726, 12.697], [3.503, 7.444, 13.528], [8.849, 8.592, 17.007], [6.935, 7.286, 11.46], [0.733, 1.78, 17.328], [10.066, 3.909, 10.618], [7.874, 8.279, 13.058], [5.776, 2.723, 12.703], [3.057, 1.085, 13.326], [1.723, 8.328, 17.212], [4.185, 6.05, 16.66]]}, "structure_after_r2SCAN": {"cell_angstrom": [10.5, 10.5, 28.0], "elements": "O O O O Si O O Si O Si O Si O O O O O Si Si O O Si Si Si O Si O O O Si O O O Si Si O O O Si O Si O O Si O Si O O Si O O O O O Si O O O O O O Si O Si Si O O O Si O O Si O O Hf O O O O O Hf O Hf Hf O O O Hf Hf O Hf Hf O O Hf Hf O O O O O O O O O Hf O O Hf Hf O O O O O O O Hf O O O Hf Hf Hf O Hf Hf O O O Hf O O O Hf O O O Hf O Hf O Hf O O O O Be O Tm O O Tm O Tm Be O O Be Tm O Be", "tags": "111010101100111010101010011111110101000001110000000000011001110011110001112212122212112122222111111122121221212212112121112111222212211221112122111111111111111111", "positions_angstrom": [[10.445, 6.124, 11.488], [7.63, 8.064, 9.634], [1.067, 2.559, 12.516], [5.884, 2.443, 5.391], [0.168, 2.578, 11.134], [0.564, 1.267, 5.306], [9.456, 1.693, 11.865], [8.22, 1.629, 8.191], [9.021, 5.963, 9.101], [3.974, 5.235, 10.249], [4.979, 0.571, 7.156], [3.121, 4.092, 7.573], [7.692, 10.448, 11.584], [0.618, 9.221, 9.802], [1.754, 7.903, 11.797], [8.508, 2.124, 5.151], [7.135, 6.58, 15.575], [9.2, 8.319, 5.768], [1.546, 8.263, 8.878], [8.0, 7.351, 5.162], [5.584, 1.127, 9.644], [5.835, 0.018, 8.409], [8.554, 9.652, 12.75], [1.862, 1.843, 8.668], [3.276, 1.653, 5.522], [4.4, 7.849, 8.901], [8.318, 1.921, 9.729], [3.204, 4.992, 8.876], [1.331, 6.748, 9.413], [1.408, 6.497, 11.004], [-0.019, 5.153, 15.363], [2.756, 5.581, 11.332], [7.012, 6.582, 7.439], [9.238, 5.377, 10.618], [3.934, 6.487, 6.06], [3.068, 8.621, 9.351], [9.583, 1.3, 7.388], [5.411, 6.386, 5.366], [4.66, 1.943, 6.34], [0.157, 7.94, 5.119], [6.974, 6.236, 5.838], [10.086, 9.436, 12.247], [3.18, 1.967, 9.595], [9.464, 3.913, 15.536], [1.915, 0.639, 7.576], [9.534, 1.0, 5.784], [1.792, 3.168, 7.705], [2.84, 7.321, 5.201], [8.152, 7.243, 8.399], [7.395, 0.229, 8.003], [2.162, 9.77, 5.315], [4.149, 7.168, 7.502], [7.429, 4.682, 5.519], [3.195, 5.057, 6.286], [1.643, 8.293, 5.698], [6.934, 2.521, 11.875], [4.838, 6.654, 9.98], [9.048, 9.944, 5.517], [7.467, 2.858, 7.433], [7.889, 5.543, 11.452], [4.824, 3.868, 10.47], [7.923, 1.513, 11.231], [4.41, 3.12, 7.43], [1.981, 0.748, 5.931], [4.569, 2.195, 10.368], [0.705, 1.817, 9.802], [5.47, 9.032, 8.818], [1.992, 10.492, 11.76], [7.337, 3.072, 5.825], [9.196, 7.953, 7.371], [1.437, 8.235, 7.295], [0.968, 9.365, 11.409], [3.532, 3.849, 19.005], [-0.11, 8.831, 19.184], [1.698, 0.808, 22.332], [-0.054, 7.207, 22.757], [8.428, 4.164, 16.719], [1.701, 10.055, 20.748], [5.019, 3.695, 16.743], [5.199, 10.062, 20.745], [8.697, 0.809, 22.33], [5.198, 7.535, 20.946], [0.81, 6.664, 16.335], [5.198, 0.812, 22.329], [4.933, 6.455, 17.602], [-0.274, 2.447, 15.919], [5.198, 2.285, 20.939], [7.196, 10.507, 15.818], [6.949, 8.649, 21.228], [6.949, 4.766, 22.702], [5.198, 6.061, 22.334], [-0.05, 3.394, 21.23], [3.449, 4.766, 22.705], [2.395, 5.749, 17.093], [6.827, 7.496, 17.183], [3.568, 2.252, 17.133], [-0.027, 5.857, 18.077], [5.743, 9.292, 16.709], [3.612, 2.088, 15.156], [5.429, 3.561, 13.864], [-0.052, 4.764, 22.702], [8.699, 7.53, 20.936], [7.827, 0.824, 17.429], [6.951, 7.209, 22.756], [6.927, 9.008, 19.09], [6.949, 3.399, 21.228], [1.698, 7.527, 20.942], [1.562, 7.739, 14.743], [3.447, 8.647, 21.232], [8.795, 9.971, 18.526], [6.949, 10.017, 22.704], [-0.053, 10.014, 22.699], [7.012, 3.585, 19.114], [1.698, 2.278, 20.941], [8.957, 3.396, 14.089], [4.789, 1.272, 18.35], [3.446, 7.207, 22.76], [8.706, 4.713, 18.599], [8.699, 2.28, 20.941], [4.037, 6.392, 15.087], [1.671, 2.859, 17.498], [1.556, 4.544, 18.616], [3.448, 3.398, 21.23], [5.431, 4.671, 18.492], [7.258, 6.092, 18.552], [1.554, 9.819, 18.605], [1.698, 6.058, 22.334], [5.198, 4.813, 20.747], [3.448, 1.958, 22.756], [3.45, 10.016, 22.706], [10.054, 1.735, 13.925], [6.947, 1.959, 22.754], [8.696, 10.058, 20.746], [0.069, 0.68, 18.078], [5.105, 9.922, 18.587], [8.699, 4.807, 20.744], [-0.052, 1.956, 22.76], [-0.138, 3.525, 19.139], [2.022, 9.631, 15.479], [1.077, 0.553, 14.526], [8.698, 6.06, 22.328], [4.473, 1.871, 11.958], [-0.051, 8.644, 21.228], [1.7, 4.806, 20.749], [8.656, 0.168, 14.092], [3.424, 8.977, 19.098], [6.112, 1.396, 15.199], [5.162, 2.626, 15.076], [3.464, 9.634, 14.143], [5.833, 5.576, 14.312], [2.661, 0.249, 17.083], [5.19, 6.777, 12.691], [3.37, 7.593, 13.465], [8.451, 8.804, 16.911], [6.839, 7.319, 11.452], [0.367, 1.995, 17.298], [9.975, 3.909, 10.575], [7.752, 8.34, 13.068], [5.687, 2.703, 12.667], [2.875, 1.201, 13.258], [1.272, 8.54, 17.09], [3.819, 6.186, 16.568]]}, "notes_on_the_results": {"known_limit": "Where our DFT code holds a lanthanide's 4f shell in the core, it uses pslibrary's PAW files with an added f projector. That projector was set by agreement with VASP, so a repeat in VASP isn't wholly independent. "}, "run_times": ["melt and quench of 2 cells with the learned potential PET-MAD, 64 runs (162 atoms): 2,083 to 5,245 s each on 4 vCPUs (AMD EPYC, Intel Xeon).", "r²SCAN relaxation in our DFT code, 128 runs (162 atoms): 116 to 1,040 s each on 16 vCPUs (AMD EPYC, Intel Xeon).", "HSE06 single point in our DFT code, 4 runs (162 atoms): 441 to 1,067 s each on 16 vCPUs (AMD EPYC, Intel Xeon)."]}